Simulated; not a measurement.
{"what": "The passage of one H atom through monolayer 1H-MoS₂ with one S vacancy in the upper face.", "series": ["Non-metal atoms through monolayer 1H-MoS₂ with one S vacancy in the upper face (the atom changes)", "H atoms through openings in monolayer 1H-MoS₂ (the opening changes)", "H atoms through sheets with one chalcogen vacancy in the upper face (the sheet changes)"], "method": "Plane-wave PAW DFT in VASP 6.6.1, with Gaussian smearing of 0.01 eV, and a correction of the energy for the cell's dipole. Structures, and every value that names no other method, are from r²SCAN+rVV10 on Γ alone, at its own lattice constant. Structures, paths and vibrations are on quicker settings (450 eV, coarser grids and softer datasets), and the values under energies are single points at 500 eV. At each minimum and top the next lower total moment was tried too. So was the next higher, if the free guest and the empty sheet have that much, if moments were opposed, or if the gap for turning a spin was under 1.2 eV. Where a low-lying state had two or more unpaired electrons on separate atoms, one start with those opposed was tried as well. The values of HSE06+D3(BJ), rev-vdW-DF2, RPBE+D3(0) are single points at those structures, from r²SCAN+rVV10's lowest spin state and any of another total within 0.4 eV, and not their own minima or saddles. D3 is added by the library dftd3, with no three-body term. Each value under energies includes the change that r²SCAN+rVV10 gave on a shifted 2×2 k-mesh. The periodic cell is neutral, with one guest, and the sheet free-standing, with no substrate or field. Spin is collinear, with no spin–orbit coupling. Energies are static, with no zero-point or thermal terms, except where they say so.", "search": "The learned potential PET-MAD-S 1.6 proposed the structures: it dropped the atom on up to ten spots of each face (or of one, where they're alike) and put it at 16 random places in the sheet, all within 2.4 Å of the defect's middle, and relaxed 8 ways through, of which 1 had its minima relaxed in DFT. The minima and tops given here were then relaxed in r²SCAN+rVV10, with every atom free and the cell fixed, by our own optimiser. A hop's images were roughly relaxed across it, each with a spring to its proposed place, and its saddle was then converged with no spring. A saddle's order was tested only in the guest's own vibrations. The atom was also dropped into the widest channel in r²SCAN+rVV10 itself, and straight over the potential's best landing if that lay within the sheet and no other drop had reached it. The path is the lowest over all those hops, which may be joined through copies by symmetry. Hops that looked far lower than the highest weren't climbed. No path was tried on which the atom stays behind in place of one of the sheet's, or carries one away, so a lower route may exist.", "lab_check": "This kind missed its only measured barrier: r²SCAN+rVV10 gives 4.2 eV for H through flat graphene, four times the 1.0 eV that one lab infers for it (Sun et al., arXiv:1912.09220), perhaps of another process. H's binding to graphene is within 3% of a value inferred from its lifetime on graphite, and Si's bond in graphene's vacancy within 4% of its imaged length. Six of seven observed sites or moments are right. The exception is H on h-BN, which is seen on B in a thin film, and here rests unbonded. Nothing is checked for the chalcogenides, or for a barrier at a defect.", "known_errors": "The search can miss a lower path or minimum. Two random cases that were searched again, harder and from another seed, gave the same within 1 meV, which is too few to say how often. The cell's size is still untested for atoms. The other functionals are at the main one's lattice constant, so part of their spread is strain. In graphene and h-BN, RPBE gains about 0.8 eV for each Å by which the sheet's bonds lengthen in all, which can be most of a low barrier, and rev-vdW-DF2 a third of that. ", "definitions": "A minimum counts if the guest has pulled none of the sheet's atoms from its place and lies within 3.2 Å of the defect's axis, or else only where no other was found. A landing is the lowest such one that an atom dropped from that side relaxed into, which can lie within the sheet, or any lower one on the paths at over 2.1 Å from the middle on that side, if the way from there has the same top. A barrier is the path's top over that landing, so it leaves out the energy to get away again afterwards. The binding energy is the free atom's and the empty sheet's, less that of the deepest minimum that counts, which needn't lie on the path. A height is over the sheet's middle plane, as that lies about the atom.", "empty_sheet": {"cell": "Mo27S53", "lattice_constant_A": 3.176, "faces_are_alike": false, "widest_straight_channel_radius_to_the_nuclei_A": 1.77, "cell_moment_muB": 0, "gap_between_the_cells_levels_at_Γ_eV": {"r²SCAN+rVV10": 1.26, "HSE06+D3(BJ)": 1.72}, "about": "It was relaxed from the lowest form that an earlier search, in our DFT code, had found from starts near the plain cut. One whose atoms have hopped to other sites could be lower.", "largest_move_as_the_opening_relaxed_A": 0.1}, "free_atom_moment_muB": {"r²SCAN+rVV10": 1.0, "HSE06+D3(BJ)": 1.0, "rev-vdW-DF2": 1.0, "RPBE+D3(0)": 1.0}, "energies": {"barrier_from_above_eV": {"r²SCAN+rVV10": 2.09, "HSE06+D3(BJ)": 2.07, "rev-vdW-DF2": 2.03, "RPBE+D3(0)": 2.0}, "barrier_from_below_eV": {"r²SCAN+rVV10": 0.8, "HSE06+D3(BJ)": 0.88, "rev-vdW-DF2": 0.71, "RPBE+D3(0)": 0.71}, "binding_energy_eV": {"r²SCAN+rVV10": 2.68, "HSE06+D3(BJ)": 2.78, "rev-vdW-DF2": 2.65, "RPBE+D3(0)": 2.5}, "top_over_the_free_atom_eV": {"r²SCAN+rVV10": -0.6, "HSE06+D3(BJ)": -0.71, "rev-vdW-DF2": -0.63, "RPBE+D3(0)": -0.5}, "deepest_minimum_over_half_a_molecule_of_H₂_eV": {"r²SCAN+rVV10": -0.35, "HSE06+D3(BJ)": -0.52, "rev-vdW-DF2": -0.23, "RPBE+D3(0)": -0.22}, "top_over_half_a_molecule_of_H₂_eV": {"r²SCAN+rVV10": 1.73, "HSE06+D3(BJ)": 1.55, "rev-vdW-DF2": 1.8, "RPBE+D3(0)": 1.78}, "deepest_minimum_over_an_adatom_on_the_perfect_sheet_eV": {"r²SCAN+rVV10": -1.92, "HSE06+D3(BJ)": -2.01, "rev-vdW-DF2": -1.87, "RPBE+D3(0)": -1.82}, "top_over_an_adatom_on_the_perfect_sheet_eV": {"r²SCAN+rVV10": 0.16, "HSE06+D3(BJ)": 0.06, "rev-vdW-DF2": 0.16, "RPBE+D3(0)": 0.18}}, "agreement": {"barrier_from_above": "The 4 functionals span 0.090 eV (4% of r²SCAN+rVV10's value), and agree on the sign.", "binding_energy": "The 4 functionals span 0.28 eV (10% of r²SCAN+rVV10's value), and agree on the sign.", "top_over_the_free_atom": "The 4 functionals span 0.21 eV (35% of r²SCAN+rVV10's value), and agree on the sign."}, "the_guest's_vibrations_per_cm": {"about": "Harmonic, and negative where imaginary. The sheet is held still, so the top's lowest, which is taken as the one along the path, can be real. Those under about 100, or 200 for H, are within the noise.", "at_the_landing_from_above": [416, 939, 1106], "at_the_top": [-604, 1103, 1566]}, "what_zero_point_energy_would_add_to_the_barrier_eV": 0.01, "rates": {"about": "Passages a second of an atom at the upper landing, by harmonic transition-state theory with no tunnelling: the prefactor times exp(−barrier/kT). The prefactor has only the guest's own vibrations and zero-point energy, with the sheet held still and soft or imaginary modes taken as at least 50 cm⁻¹, so it's rough, by a factor of ten or more. It leaves out getting away on the far side, and the atom's leaving, pairing or etching the sheet by easier ways.", "at_25_C": {"log10_of_the_prefactor_per_s": 12.5, "log10_of_the_rate_per_s": {"r²SCAN+rVV10": -22.8, "HSE06+D3(BJ)": -22.5, "rev-vdW-DF2": -21.8, "RPBE+D3(0)": -21.3}, "spread_in_decades": 1.5}, "at_400_C": {"log10_of_the_prefactor_per_s": 12.8, "log10_of_the_rate_per_s": {"r²SCAN+rVV10": -2.9, "HSE06+D3(BJ)": -2.7, "rev-vdW-DF2": -2.4, "RPBE+D3(0)": -2.2}, "spread_in_decades": 0.7}}, "landing_from_above": {"height_A": 0.93, "nearest_neighbours_A": {"Mo": [2.0, 2.0, 2.13]}, "moment_in_the_guest's_paw_sphere_muB": 0.01, "guest_bader_charge_e": -0.4, "largest_move_of_a_sheet_atom_A": 0.08, "cell_moment_muB": {"r²SCAN+rVV10": 1.0, "HSE06+D3(BJ)": 1.0, "rev-vdW-DF2": 1.0, "RPBE+D3(0)": 1.0}, "gap_between_the_cells_levels_at_Γ_eV": {"r²SCAN+rVV10": 0.44, "HSE06+D3(BJ)": 0.99}}, "landing_from_below": {"height_A": -2.81, "nearest_neighbours_A": {"S": [1.36]}, "moment_in_the_guest's_paw_sphere_muB": 0.0, "guest_bader_charge_e": 0.03, "largest_move_of_a_sheet_atom_A": 0.17, "cell_moment_muB": {"r²SCAN+rVV10": 1.0, "HSE06+D3(BJ)": 1.0, "rev-vdW-DF2": 1.0, "RPBE+D3(0)": 1.0}, "largest_opposed_moments_in_the_atoms'_spheres_muB": {"r²SCAN+rVV10": [0.53, -0.19], "HSE06+D3(BJ)": [0.64, -0.35]}, "gap_between_the_cells_levels_at_Γ_eV": {"r²SCAN+rVV10": 0.58, "HSE06+D3(BJ)": 1.24}}, "top_of_the_path": {"height_A": -1.41, "nearest_neighbours_A": {"S": [1.46], "Mo": [1.92]}, "moment_in_the_guest's_paw_sphere_muB": 0.0, "guest_bader_charge_e": 0.02, "largest_move_of_a_sheet_atom_A": 0.2, "cell_moment_muB": {"r²SCAN+rVV10": 1.0, "HSE06+D3(BJ)": 1.0, "rev-vdW-DF2": 1.0, "RPBE+D3(0)": 1.0}, "largest_opposed_moments_in_the_atoms'_spheres_muB": {"r²SCAN+rVV10": [0.56, -0.15], "HSE06+D3(BJ)": [0.66, -0.28]}, "gap_between_the_cells_levels_at_Γ_eV": {"r²SCAN+rVV10": 0.72, "HSE06+D3(BJ)": 1.41}, "energy_of_deforming_the_sheet_alone_eV": 0.36}, "path": {"about": "From above to below, in r²SCAN+rVV10 on the quicker settings and the coarser mesh. Energies count from the landing from above, and the images' include the smearing's entropy. Images are only roughly relaxed, on springs, and can lie a few per cent over a saddle. Of two humps in a hop that mirror each other only one was climbed.", "steps": [{"minimum_eV": 0.0, "height_A": 0.93, "nearest_neighbours_A": {"Mo": [2.0, 2.0, 2.13]}}, {"hop": "climbed", "top_eV": 2.05, "images_height_A": [0.93, 1.01, 0.94, 0.62, 0.15, -0.33, -0.82, -1.41, -1.67, -1.88, -2.2, -2.58, -2.75, -2.81], "images_eV": [0.0, 0.04, 0.31, 0.9, 1.14, 1.32, 1.77, 2.05, 1.94, 1.82, 1.86, 1.71, 1.4, 1.27], "images_cell_moment_muB": [1.0, 1.0, 1.0, 1.0, 1.0, 1.0, 1.0, 1.0, 1.0, 1.0, 1.0, 1.0, 1.0, 1.0]}, {"minimum_eV": 1.27, "height_A": -2.81, "nearest_neighbours_A": {"S": [1.36]}}], "crosses_this_far_from_the_axis_A": 1.7}, "structures": {"about": "Cartesian positions in Å, from r²SCAN+rVV10, of the guest and then of 24 of the sheet's atoms about its way.", "cell": [[14.29, 8.25, 0.0], [-14.29, 8.25, 0.0], [0.0, 0.0, 17.0]], "empty": ["Mo 3.14 -1.81 -0.03", "S 4.72 -2.73 1.55", "S 4.76 -2.75 -1.56", "Mo 1.53 0.89 -0.08", "S 3.08 0.00 1.52", "S 3.17 0.02 -1.60", "Mo 4.74 0.92 0.00", "Mo -1.53 0.89 -0.08", "S 0.00 0.00 -1.66", "S -1.54 2.67 1.52", "S -1.60 2.73 -1.60", "Mo 0.00 3.63 -0.03", "S 1.54 2.67 1.52", "S 1.60 2.73 -1.60", "Mo 3.17 3.65 0.00", "Mo -3.14 -1.81 -0.03", "S -1.54 -2.67 1.52", "S -1.56 -2.75 -1.60", "Mo 1.58 -4.57 0.00", "Mo 0.00 -1.77 -0.08", "S 1.54 -2.67 1.52", "S 1.56 -2.75 -1.60", "S -3.08 0.00 1.52", "S -3.17 0.02 -1.60"], "landing_from_above": ["H 0.03 -0.02 0.89", "Mo 3.16 -1.82 -0.03", "S 4.74 -2.74 1.55", "S 4.77 -2.75 -1.56", "Mo 1.56 0.85 -0.06", "S 3.11 -0.02 1.54", "S 3.17 0.02 -1.59", "Mo 4.75 0.91 0.01", "Mo -1.59 0.92 -0.12", "S -0.01 0.00 -1.66", "S -1.57 2.68 1.52", "S -1.60 2.78 -1.62", "Mo 0.00 3.64 -0.03", "S 1.55 2.67 1.53", "S 1.59 2.73 -1.58", "Mo 3.16 3.64 0.01", "Mo -3.15 -1.82 -0.02", "S -1.54 -2.67 1.53", "S -1.56 -2.75 -1.57", "Mo 1.58 -4.56 0.02", "Mo 0.04 -1.78 -0.05", "S 1.57 -2.69 1.55", "S 1.57 -2.76 -1.59", "S -3.11 0.02 1.52", "S -3.20 0.00 -1.62"], "landing_from_below": ["H 0.04 0.02 -2.85", "Mo 3.16 -1.83 -0.04", "S 4.73 -2.74 1.55", "S 4.78 -2.76 -1.56", "Mo 1.57 0.91 -0.07", "S 3.09 -0.01 1.53", "S 3.19 0.02 -1.60", "Mo 4.75 0.91 0.01", "Mo -1.61 0.98 -0.12", "S -0.02 -0.01 -1.49", "S -1.56 2.71 1.53", "S -1.62 2.80 -1.63", "Mo -0.01 3.65 -0.04", "S 1.53 2.68 1.53", "S 1.61 2.75 -1.60", "Mo 3.16 3.66 0.01", "Mo -3.15 -1.82 -0.03", "S -1.53 -2.69 1.51", "S -1.61 -2.78 -1.61", "Mo 1.60 -4.58 -0.01", "Mo 0.05 -1.88 -0.12", "S 1.57 -2.70 1.53", "S 1.62 -2.80 -1.63", "S -3.09 0.02 1.51", "S -3.21 0.00 -1.61"], "top_of_the_path": ["H 1.27 -0.38 -1.49", "Mo 3.15 -1.82 -0.05", "S 4.71 -2.72 1.55", "S 4.77 -2.75 -1.55", "Mo 1.53 0.98 -0.15", "S 3.04 0.03 1.47", "S 3.23 0.02 -1.64", "Mo 4.75 0.93 -0.01", "Mo -1.49 0.88 -0.08", "S -0.11 -0.02 -1.82", "S -1.51 2.66 1.52", "S -1.60 2.74 -1.59", "Mo 0.01 3.65 -0.04", "S 1.54 2.68 1.51", "S 1.61 2.80 -1.64", "Mo 3.17 3.67 -0.01", "Mo -3.15 -1.83 -0.03", "S -1.54 -2.68 1.51", "S -1.63 -2.81 -1.64", "Mo 1.58 -4.58 -0.01", "Mo -0.06 -1.84 -0.16", "S 1.51 -2.66 1.48", "S 1.60 -2.80 -1.63", "S -3.04 -0.01 1.52", "S -3.17 0.02 -1.58"]}, "run_times": ["r²SCAN+rVV10 relaxations of the perfect sheet's unit in VASP, at eight lattice constants (3 atoms): 1,317 s on 8 vCPUs (AMD EPYC).", "r²SCAN+rVV10 relaxation in VASP, with any trials of other spin states, 12 runs (80 to 81 atoms): 375 to 7,922 s each on 32 vCPUs (AMD EPYC, Intel Xeon).", "a search for resting places and paths, by the learned potential PET-MAD-S 1.6 (81 atoms): 639 s on 8 vCPUs (AMD EPYC).", "r²SCAN+rVV10 relaxation of one image across its path, in VASP, 12 runs (81 atoms): 1,844 to 5,530 s each on 16 vCPUs (AMD EPYC, Intel Xeon).", "r²SCAN+rVV10 search for a saddle in VASP, with the guest's vibrations and any trials of other spin states there (81 atoms): 3,601 s on 32 vCPUs (AMD EPYC).", "single points in VASP, with any trials of other spin states, by r²SCAN+rVV10, rev-vdW-DF2, RPBE+D3(0), 4 runs (80 to 81 atoms): 4,031 to 18,765 s each on 16 vCPUs (AMD EPYC, Intel Xeon).", "single points in VASP, with any trials of other spin states, by r²SCAN+rVV10, HSE06+D3(BJ), 4 runs (80 to 81 atoms): 2,617 to 10,782 s each on 32 vCPUs (AMD EPYC).", "single points in VASP, with any trials of other spin states, by r²SCAN+rVV10 (80 atoms): 1,863 s on 16 vCPUs (AMD EPYC).", "the guest's vibrations by finite differences, in r²SCAN+rVV10, in VASP (81 atoms): 2,485 s on 16 vCPUs (AMD EPYC).", "single points in VASP, with any trials of other spin states, by r²SCAN+rVV10, rev-vdW-DF2, RPBE+D3(0), 2 runs (1 to 2 atoms): 222 to 510 s each on 8 vCPUs (AMD EPYC).", "single points in VASP, with any trials of other spin states, by r²SCAN+rVV10, HSE06+D3(BJ), 2 runs (1 to 2 atoms): 171 to 314 s each on 8 vCPUs (AMD EPYC).", "single points in VASP, with any trials of other spin states, by r²SCAN+rVV10 (1 atoms): 94 s on 8 vCPUs (AMD EPYC).", "r²SCAN+rVV10 relaxation in VASP, with any trials of other spin states (2 atoms): 126 s on 8 vCPUs (AMD EPYC)."]}